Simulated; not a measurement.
{"formula": "CaFeNiAs2", "space_group": "I-4m2", "property": "relaxed structure and formation energy", "method": {"name": "r²SCAN", "program": "dft", "known_error": "On magnetic metals in our tests, it missed measured formation enthalpies by 0.08 eV per atom and volumes by 2% on average. Its competing phases and elements may have used any of our builds. Put on one zero, their energies agreed within 0.13 meV per atom in nine of ten, but about one magnetic run in fifty ended in another state."}, "notes": ["A learned potential took the relaxation's first steps, and DFT finished it. No distortion of lower symmetry was looked for, except any that an order of spins or orbitals brings, so the crystal may be unstable against one.", "The hull is built from a list of measured and predicted phases of these elements, in the same method. Most of those were relaxed by a learned potential and then loosely by DFT, which in a few left the potential's cell as it was.", "In our tests the cohesive energies of 22 transition metals missed by 0.4 eV per atom on average, and a compound carries its elements' errors in proportion.", "The states at the Fermi level are averaged over about 0.1 eV.", "Our list of phases has no other structure of this formula, so none was compared.", "r²SCAN puts the magnetic metals Cr, Fe and Co too low in energy beside many of their compounds, so one that has been made can seem unstable, most of all where that element is among its competing phases. In our tests, the formation energies of CoSb, Co₂P, Zr₂Co, HfCo₂, FeGe, FeSi and Cr₃Si lay about 0.1 to 0.2 eV per atom above measured ones, but those of Pt's alloys with Cr or Fe (CrPt₃, FePt, FePt₃ and Fe₃Pt) lay about as far below.", "r²SCAN can give a metal moments that are too large, or that the real one lacks, and can choose the wrong order."], "values": {"formation_energy_eV_per_atom": -0.646, "energy_above_hull_meV_per_atom": 12, "cohesive_energy_eV_per_atom": 4.07, "band_gap_eV": 0.0, "states_at_fermi_level_per_eV_per_atom": 0.39, "unenhanced_sommerfeld_coefficient_mJ_per_K2_per_mol_of_atoms": 0.91, "density_g_per_cm3": 5.82, "volume_Å3_per_atom": 17.38, "magnetic_order": "antiferromagnetic", "kind_of_order_is_decided_in_this_method": true, "net_moment_μB_per_formula_unit": 0.0, "dimensions_of_bonding": 3, "is_polar": false, "nearest_neighbours_Å": {"Fe–As": 2.36, "Ni–As": 2.36, "Ca–As": 3.18}, "neighbours": {"Ca": "8 As at 3.18 Å [distorted CaAs₈ cube]", "Fe": "4 As at 2.36 Å and 4 Ni at 2.82 Å [FeAs₄ tetrahedron, angles 106 to 116°]", "Ni": "4 As at 2.36 Å and 4 Fe at 2.82 Å [NiAs₄ tetrahedron, angles 106 to 116°]", "As": "2 Fe at 2.36 Å, 2 Ni at 2.36 Å and 4 Ca at 3.18 Å"}, "shortest_distances_of_other_pairs_Å": {"Ca–Fe": 3.38, "Ca–Ni": 3.38, "Ca–Ca": 3.99, "Fe–Fe": 3.99, "Ni–Ni": 3.99}, "lowest_mixture_of_other_formulas": [{"formula": "CaNi2As2", "space_group": "I4/mmm", "share_of_atoms": 0.484, "formation_energy_eV_per_atom": -0.726, "structure_is_from": "the Materials Project"}, {"formula": "CaFeAs2", "space_group": "P2_1/m", "share_of_atoms": 0.413, "formation_energy_eV_per_atom": -0.736, "structure_is_from": "our own calculations"}, {"formula": "Fe15Ni", "space_group": "Pm-3m", "share_of_atoms": 0.103, "formation_energy_eV_per_atom": -0.029, "structure_is_by_analogy": true}], "energy_above_that_mixture_meV_per_atom": 12}, "measured": ["Measured on CaFeNiAs2 (alloy, I4/mmm): saturation moment per atom 0.04 μB (1.8 K, SQUID magnetization isotherm)."], "structure": {"cell": {"a": 3.988, "c": 10.929}, "sites": [["Ca", "2a", 0, 0, 0], ["Fe", "2c", 0, 0.5, 0.25], ["Ni", "2d", 0, 0.5, 0.75], ["As", "4e", 0, 0, 0.3647]], "relaxed_in": "r²SCAN", "before_relaxation": {"source": "a calculated one from the Open Quantum Materials Database", "space_group": "I-4m2", "cell": {"a": 4.05, "c": 10.225}, "sites": [["Ca", "2a", 0, 0, 0], ["Fe", "2c", 0, 0.5, 0.25], ["Ni", "2d", 0, 0.5, 0.75], ["As", "4e", 0, 0, 0.3674]]}}, "notes_on_the_results": {"notes": ["Through its 8 As, Ca shares faces with 4 Ca, edges with 4 Ca, 4 Fe and 4 Ni, and corners with 8 Fe and 8 Ni. Through its 4 As, Fe shares edges with 4 Ca and 4 Ni, and corners with 8 Ca and 4 Fe (Fe–As–Fe 116°). Through its 4 As, Ni shares edges with 4 Ca and 4 Fe, and corners with 8 Ca and 4 Ni (Ni–As–Ni 116°).", "The formation energy is relative to fcc Ca, ferromagnetic bcc Fe, ferromagnetic fcc Ni and black As (not its usual form)."]}, "run_times": {"relaxation_and_ground_state": ["The learned potential PET-OMat, first guess at the structure, which DFT may not use (5 atoms): 13 s on 4 vCPUs (AMD EPYC).", "r²SCAN single point, 11 runs: from 7 s (5 atoms, 512 k-points, light settings) to 63 s (10 atoms, 256 k-points, spin-polarised, light settings) on 4 vCPUs, summing to 5.1 min.", "r²SCAN single point, 4 runs (10 atoms, spin-polarised): from 15 s (288 k-points, light settings) to 25 s (256 k-points, light settings) on 16 vCPUs (AMD EPYC), summing to 73 s.", "r²SCAN relaxation (5 atoms, 512 k-points, spin-polarised, 6 steps): 31 s on 4 vCPUs (AMD EPYC).", "r²SCAN relaxation (10 atoms, 240 k-points, spin-polarised, 6 steps): 22 s on 16 vCPUs (AMD EPYC).", "r²SCAN single point with band energies (10 atoms, 560 k-points, bands at 207 k-points, spin-polarised): 44 s on 16 vCPUs (AMD EPYC).", "Together these used 61 vCPU-minutes."]}}